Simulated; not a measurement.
{"material": "amorphous SiO₂", "defect": "interstitial Ti", "method": "These results are calculated by density functional theory, in the hybrid HSE06 unless a key names another functional. The film is modelled by 6 periodic cells, with no surface, which were chosen from 12 for a low energy, a wide gap and few dangling bonds. First the learned potential PET-MAD-S 1.6 quenched them from the melt at about 80 K/ps, with springs to keep hot anions from pairing. r²SCAN then aged each by keeping whichever of over 100 local disturbances lowered it, and r²SCAN+rVV10 relaxed it to zero stress. Plain r²SCAN then relaxed its atoms once more. Each site is a random hollow of a cell. The film only relaxes about the defect, and isn't melted or annealed with it, so an impurity that was there during growth may be bonded otherwise. The search can move the defect by a bond or more, and to another place at each charge. Our plane-wave PAW DFT code relaxed each charge at fixed volume and spin, first in r²SCAN (500 eV) from distorted starts and from the neighbouring charges' structures, and then in HSE06 (450 eV) from the best of those, at the k-point (¼, ¼, ¼), with Γ too for the band edges. Spin–orbit coupling and zero-point motion are left out. Charged cells have Kumagai and Oba's correction, and vertical levels that of Gake et al., both in our own code, with the film's dielectric constants from perturbation theory in r²SCAN, at Γ in one to three of its cells.", "known_error": "In our tests, mostly on vacancies, H and main-group guests in oxides and nitrides, a site's thermodynamic level in HSE06 moved by 0.05 eV in VASP at the same structures (root mean square), by 0.2 in a cell four times as large, and by 0.2 with 60% more starts, which moved a mean of six sites by 0.1. Most hardly moved, and a few by 1 eV or more. Those starts moved HSE06's vertical levels by 0.4 eV, and formation energies in both HSE06 and r²SCAN by 0.2, apart from two sites in Si₃N₄. Where we compared them, HSE06's gaps of such cells lay from about 1.5 eV under measured ones (SiO₂ and AlN) to about 1 over (Nb₂O₅), so whether a level near an edge is in a real film's gap isn't settled.", "check_against_measurements": "In HSE06, eleven vertical levels in amorphous oxides were 0.9 eV from measured absorption, photoemission and detrapping energies (root mean square), which misses our bar of 0.6, though an absorption also has the attraction that these leave out. The error in a change was 1.2 eV, against 2.1 for predicting none. HSE06's thermodynamic levels in two silicate glasses failed against redox potentials in melts: under 80% of pairs were in order, and changes were worse than predicting none. A melt compensates each charge and these cells don't, and the errors follow the defect's charge, by about 1 eV for each unit.", "warnings": ["Some of these results are doubtful; see the notes after them."], "definitions": "A level is the Fermi level at which two relaxed charges are equal in energy, whatever barrier lies between them. A vertical level keeps the atoms of its first charge, and has no attraction between electron and hole. Each method's edges are its own highest filled and lowest empty levels of the same cell with nothing added. They can be tail states, and they and the film's own traps can lie on the miscoordinated atoms that a fast quench leaves. U is the level at which a charge gains an electron less that at which it loses one. It is given only at sites where every carrier is on or beside the defect, and the spin on the Ti changes in both steps with no bond between anions made or broken, so its mean needn't be the difference of the mean levels. A carrier counts as spread if under about half of it lies in a sphere of 15 atoms' volume. So small a cell can't hold a shallow, hydrogen-like state. A state with no unpaired electron is spin-restricted. Each method has its own state of each charge, which is the lowest that it found, except that one with a spread carrier has to be 0.7 eV lower to count, and one with a carrier trapped elsewhere 0.5 eV. Charges that weren't tried can be lower, as the film itself can trap further carriers. A bond is any contact within 0.45 Å of the covalent radii's sum that no third atom bridges at over 80°. Formation energies have the Fermi level at the method's own valence edge, and exchange atoms with ω-Ti. They leave out what the glass itself gained, where undoing the defect shows a gain. If the Ti held all the change, its formal valence would be the charge. An atom's spin or share is that in its Voronoi cell.", "charges_tried": ["+2", "+1", "0"], "charges_left_out_as_too_large_for_the_cell": ["+4", "+3"], "site": "3 of 6", "place_angstrom": [6.79, 4.29, 1.91], "the_host_cells_atoms_by_number_of_bonds_in_r2scan": {"O": {"2": 72}, "Si": {"4": 36}}, "structure_before_relaxing_made_from_the_r2scan_host": {"lattice_angstrom": [[11.573, 0.278, -0.173], [0.278, 11.647, -0.398], [-0.173, -0.398, 12.012]], "positions_angstrom": {"O1": [11.55, 1.8, 0.83], "O2": [6.22, 11.76, 7.34], "O3": [9.06, 4.94, 7.55], "O4": [9.46, 1.67, 4.5], "O5": [2.82, 9.29, 10.07], "O6": [7.83, 0.16, 9.58], "O7": [5.97, 9.45, 3.18], "O8": [5.04, 8.09, 9.3], "O9": [9.36, 8.62, 0.98], "O10": [10.92, 0.62, 6.37], "O11": [7.13, 5.08, 9.16], "O12": [0.29, 8.32, 0.13], "O13": [6.18, 2.17, 6.28], "O14": [11.46, 4.52, 8.47], "O15": [6.84, 6.25, 6.73], "O16": [9.42, 6.23, 2.07], "O17": [9.95, 2.42, 8.13], "O18": [7.97, 3.73, 5.26], "O19": [4.25, 6.67, 6.3], "O20": [4.4, 7.66, 2.12], "O21": [3.64, 11.32, 11.55], "O22": [7.16, 9.54, 8.37], "O23": [1.06, 10.72, 11.32], "O24": [9.03, 8.34, 3.58], "O25": [0.81, 1.28, 8.5], "O26": [10.84, 4.31, 1.14], "O27": [2.21, 3.88, 9.85], "O28": [11.27, 8.5, 5.04], "O29": [9.69, 3.98, 3.41], "O30": [7.28, 8.12, 10.61], "O31": [9.84, 0.25, 11.17], "O32": [7.1, 7.46, 2.0], "O33": [9.38, 9.54, 9.69], "O34": [6.67, 11.41, 4.75], "O35": [1.03, 6.26, 1.43], "O36": [5.77, 2.05, 1.22], "O37": [2.91, 9.65, 0.79], "O38": [0.55, 5.64, 10.83], "O39": [10.62, 11.47, 8.32], "O40": [3.7, 2.53, 2.79], "O41": [3.81, 9.52, 7.5], "O42": [4.88, 0.26, 3.14], "O43": [10.87, 10.9, 0.81], "O44": [11.3, 9.16, 2.58], "O45": [2.97, 0.24, 9.46], "O46": [2.83, 4.79, 7.46], "O47": [3.2, 2.32, 7.94], "O48": [2.83, 7.27, -0.07], "O49": [8.33, 0.5, 6.56], "O50": [5.54, 6.06, 10.92], "O51": [5.14, 8.74, -0.09], "O52": [2.07, 9.24, 5.57], "O53": [10.55, 3.68, 5.95], "O54": [6.18, 2.53, 3.71], "O55": [4.28, 10.4, 4.9], "O56": [2.76, 7.27, 8.41], "O57": [4.34, 1.89, 10.96], "O58": [8.51, 7.28, 8.47], "O59": [1.81, 7.33, 3.75], "O60": [1.57, 6.69, 6.22], "O61": [5.64, 11.17, 9.85], "O62": [9.91, 10.68, 4.3], "O63": [0.06, 3.0, 11.02], "O64": [4.72, 4.18, 9.17], "O65": [2.75, 4.99, 2.92], "O66": [5.87, 7.0, 4.3], "O67": [11.7, 5.56, 3.37], "O68": [1.82, 3.33, 1.11], "O69": [5.49, 4.56, 5.28], "O70": [2.43, 0.01, 6.89], "O71": [6.23, 3.59, 11.29], "O72": [4.28, 4.17, 0.85], "Si73": [10.28, 3.91, 7.55], "Si74": [9.55, 11.15, 9.48], "Si75": [2.54, 10.13, 11.44], "Si76": [1.23, 6.99, 0.02], "Si77": [10.85, 9.31, 1.02], "Si78": [2.36, 0.97, 8.18], "Si79": [3.82, 8.29, 0.74], "Si80": [5.73, 7.65, 10.69], "Si81": [1.28, 7.89, 5.18], "Si82": [9.57, 0.42, 5.51], "Si83": [10.37, 9.19, 3.91], "Si84": [8.11, 8.6, 9.3], "Si85": [7.85, 5.89, 7.96], "Si86": [3.59, 8.6, 8.82], "Si87": [5.63, 6.13, 5.65], "Si88": [6.75, 11.07, 8.69], "Si89": [8.7, 7.67, 2.13], "Si90": [5.91, 4.7, 10.13], "Si91": [0.65, 4.19, 10.08], "Si92": [2.87, 6.34, 7.09], "Si93": [5.47, 10.8, 3.89], "Si94": [10.89, 1.11, 7.92], "Si95": [5.82, 7.87, 2.92], "Si96": [3.24, 10.19, 6.12], "Si97": [6.72, 0.65, 6.44], "Si98": [4.03, 0.35, 10.66], "Si99": [0.32, 3.05, 0.6], "Si100": [9.45, 3.27, 4.8], "Si101": [10.43, 5.05, 2.49], "Si102": [5.29, 3.13, 0.09], "Si103": [1.47, 5.98, 2.95], "Si104": [3.26, 3.78, 8.63], "Si105": [3.12, 3.77, 1.92], "Si106": [5.14, 1.8, 2.71], "Si107": [6.44, 3.27, 5.12], "Si108": [11.2, 0.36, 0.21], "Ti109": [6.79, 4.29, 1.91]}}, "gap_in_hse06_ev": 7.48, "gap_in_r2scan_ev": 6.37, "levels": [{"charges": "+2/+1", "above_valence_edge_in_hse06_ev": 3.9, "below_conduction_edge_in_hse06_ev": 3.57, "above_valence_edge_in_r2scan_ev": 2.92}, {"charges": "+1/0", "above_valence_edge_in_hse06_ev": 4.6, "below_conduction_edge_in_hse06_ev": 2.88, "above_valence_edge_in_r2scan_ev": 3.84}], "vertical_levels": [{"from_charge": "+2", "to_charge": "+1", "above_valence_edge_in_hse06_ev": 5.57, "below_conduction_edge_in_hse06_ev": 1.91}, {"from_charge": "+1", "to_charge": "+2", "above_valence_edge_in_hse06_ev": 2.81, "below_conduction_edge_in_hse06_ev": 4.67}, {"from_charge": "+1", "to_charge": "0", "above_valence_edge_in_hse06_ev": 7.13, "below_conduction_edge_in_hse06_ev": 0.34}, {"from_charge": "0", "to_charge": "+1", "above_valence_edge_in_hse06_ev": 3.13, "below_conduction_edge_in_hse06_ev": 4.35}], "u_by_charge_in_hse06_ev": {"+1": 0.7}, "states_in_hse06": [{"charge": "+2", "unpaired_electrons": 2, "carriers": "on or beside the defect", "lowest_of_the_charges_tried_at_fermi_levels": "below 3.90 eV", "formation_energy_in_r2scan_ev": -4.02, "correction_included_in_hse06_ev": 2.02, "bonds_of_the_added_Ti": "O at 2.22, O at 2.24, O at 2.25, O at 2.39, O at 2.42, O at 2.42 Å", "atoms_with_most_spin": [{"atom": "Ti109", "spin": 1.82}], "other_minima": [{"uncorrected_energy_over_this_in_hse06_ev": 0.12, "unpaired_electrons": 2}], "unpaired_electrons_tried_in_either_method": [0, 2], "starts": {"HSE06": 2, "r²SCAN": 12}, "largest_force_ev_per_angstrom": 0.03, "relaxed_positions_of_atoms_that_moved_over_0.15_angstrom": {"O2": [6.31, 11.9, 7.37], "O7": [5.79, 9.44, 3.15], "O13": [6.01, 2.01, 5.93], "O18": [7.84, 3.67, 5.16], "O20": [4.5, 7.39, 2.06], "O29": [9.53, 4.07, 3.34], "O31": [9.97, 0.18, 11.11], "O34": [6.75, 11.14, 4.86], "O37": [3.01, 9.55, 0.86], "O40": [3.47, 2.26, 2.54], "O42": [5.0, 0.33, 3.31], "O49": [8.34, 0.66, 6.45], "O54": [5.81, 2.97, 3.47], "O57": [4.16, 1.94, 11.08], "O59": [1.85, 7.17, 3.82], "O61": [5.66, 11.37, 9.85], "O63": [-0.08, 3.05, 10.9], "O65": [2.8, 4.85, 2.89], "O66": [5.81, 6.85, 4.18], "O67": [11.74, 5.38, 3.31], "O68": [1.74, 3.44, 0.87], "O72": [4.38, 4.13, 1.06], "Si99": [0.21, 3.07, 0.45], "Si105": [2.98, 3.6, 1.81], "Si107": [6.31, 3.27, 5.01], "Ti109": [5.01, 5.18, 2.9]}}, {"charge": "+1", "unpaired_electrons": 3, "carriers": "on or beside the defect", "lowest_of_the_charges_tried_at_fermi_levels": "above 3.90 eV and below 4.60 eV", "formation_energy_in_r2scan_ev": -1.1, "correction_included_in_hse06_ev": 0.62, "bonds_of_the_added_Ti": "O at 2.29, O at 2.29, O at 2.32 Å", "atoms_with_most_spin": [{"atom": "Ti109", "spin": 2.62}], "unpaired_electrons_tried_in_either_method": [1, 3], "starts": {"HSE06": 1, "r²SCAN": 14}, "largest_force_ev_per_angstrom": 0.029, "relaxed_positions_of_atoms_that_moved_over_0.15_angstrom": {"O29": [9.58, 3.89, 3.32], "O36": [5.94, 2.19, 1.3], "Ti109": [8.0, 2.68, 2.17]}}, {"charge": "0", "unpaired_electrons": 2, "carriers": "on or beside the defect", "lowest_of_the_charges_tried_at_fermi_levels": "above 4.60 eV", "formation_energy_in_r2scan_ev": 2.74, "bonds_of_the_added_Ti": "O at 1.93, O at 2.30, Si at 2.61 Å", "atoms_with_most_spin": [{"atom": "Ti109", "spin": 1.88}], "unpaired_electrons_tried_in_either_method": [0, 2, 4], "starts": {"HSE06": 1, "r²SCAN": 18}, "largest_force_ev_per_angstrom": 0.037, "relaxed_positions_of_atoms_that_moved_over_0.15_angstrom": {"O5": [2.57, 9.2, 10.18], "O8": [4.95, 8.5, 9.31], "O11": [7.04, 5.23, 8.98], "O15": [6.94, 6.33, 6.56], "O18": [7.92, 3.7, 5.05], "O23": [1.07, 10.83, 11.45], "O29": [9.68, 3.84, 3.25], "O36": [5.82, 0.78, 1.87], "O40": [3.57, 2.3, 2.61], "O41": [3.18, 9.39, 7.6], "O42": [4.29, 0.22, 3.95], "O45": [3.18, 0.36, 9.43], "O46": [2.69, 4.8, 7.29], "O47": [3.17, 2.35, 7.78], "O50": [5.31, 6.25, 10.57], "O52": [2.01, 9.37, 5.26], "O54": [5.97, 2.47, 3.69], "O55": [4.53, 9.98, 5.42], "O56": [2.91, 7.04, 8.64], "O57": [4.56, 1.89, 11.14], "O59": [1.83, 7.14, 3.84], "O60": [1.65, 6.99, 6.4], "O64": [4.66, 4.23, 8.93], "O65": [2.72, 4.8, 2.9], "O71": [6.18, 3.88, 11.08], "Si80": [5.66, 7.81, 10.58], "Si86": [3.38, 8.55, 8.95], "Si90": [5.78, 4.87, 9.9], "Si93": [5.38, 10.64, 4.23], "Si96": [3.12, 10.1, 6.18], "Si98": [4.17, 0.41, 10.71], "Si102": [5.63, 3.27, 0.15], "Si104": [3.19, 3.8, 8.46], "Si105": [3.16, 3.65, 1.83], "Si106": [4.85, 1.39, 2.99], "Ti109": [7.24, 2.07, 1.81]}}], "notes_on_the_results": {"warnings": ["HSE06 often shares a hole between two O in silica, as at five of our six sites of Al there, where spin resonance finds it on one."]}}